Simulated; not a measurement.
{"formula": "KBe2MoF8", "space_group": "R-3", "property": "Bader charges", "method": {"name": "r²SCAN+U (U = 2.7 eV on Mo), with Bader's analysis of the density", "program": "our DFT code", "known_error": "In our tests on over 100 crystals, our DFT code's and VASP's mean charges of an element differed by 0.01 e in the median, and by about 0.3 e at most, in perchlorates, where our DFT code's match a calculation with all the electrons."}, "notes": ["Sites are numbered by element in the order of the structure's list, and are given only where an element's atoms differ by 0.05 e or more.", "A Bader charge is not an oxidation state: in a salt it's usually smaller, and in an alloy it also counts how the atoms share the space.", "Our own script averages the atoms' charges, and gives any maximum of the density on a bond between two like atoms of a non-metal or metalloid to those atoms.", "The remaining notes are on the crystal's structure and ground state.", "The gap in r²SCAN+U may be too narrow, but a U on Mo or W can also open a gap in a crystal that is really a metal.", "r²SCAN+U can choose the wrong magnetic order, or give one to a crystal that really has none."], "caution": "The crystal's structure or ground state is in some doubt; see the notes after the results.", "structure": {"cell": {"a": 4.836, "c": 23.015}, "sites": [["K", "3a", 0, 0, 0], ["Be", "6c", 0, 0, 0.2465], ["Mo", "3b", 0, 0, 0.5], ["F", "6c", 0, 0, 0.3104], ["F", "18f", 0.0113, 0.3075, 0.2206]], "relaxed_in": "r²SCAN+U (U = 2.7 eV on Mo)", "starting_structure": "a calculated one from the Alexandria database"}, "values": {"mean_charges_e": {"K": 0.92, "Be": 1.78, "Mo": 2.23, "F": -0.84}, "charges_of_unlike_sites_e": {"F1": -0.89, "F2": -0.82}, "mean_basin_volumes_Å3": {"K": 20.1, "Be": 1.3, "Mo": 12.6, "F": 15.0}}, "ground_state": {"method": "r²SCAN+U", "program": "our DFT code", "energy_above_hull_meV_per_atom": 10, "magnetic_order": "ferromagnetic", "kind_of_order_is_decided_in_this_method": false}, "notes_on_the_results": {"notes": ["The remaining notes are on the crystal's structure and ground state.", "The magnetic order is undecided, since the lowest states are too close to rank with confidence.", "The gap depends on the order: in r²SCAN+U and on the same k-points, another state, with opposed spins and no net moment, has a gap that is 0.06 eV wider."]}, "run_times": {"this_property": ["Our DFT code, r²SCAN+U single point with Bader charges (12 atoms, 256 k-points, spin-polarised): 18 s on 16 vCPUs (Intel Xeon)."]}}